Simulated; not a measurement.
{"formula": "YbBO3", "space_group": "R-3c", "property": "lattice thermal conductivity", "of": {"temperature_K": 600}, "method": {"name": "the phonons' Boltzmann equation with three-phonon, four-phonon and isotope scattering but none by spins, and wave-like tunnelling between branches, on forces from r²SCAN", "program": "The DFT code, phono3py 4.13 and FourPhonon 1.3, with our own scripts for the force constants", "known_error": "In our test of r²SCAN near 300 K on 7 crystals with such strongly damped phonons, it was typically a factor of 1.4 from the measured value, and mostly too low. None of those was a metal or a magnet, or held hydrogen."}, "notes": ["The conductivity is a mean over directions, for the perfect lattice as it is at 0 K, whether or not that survives to this temperature.", "The force constants were fitted to the forces in 50 randomly displaced supercells, with Born charges found by perturbation theory with PBEsol+U, on the crystal as relaxed in that, with a U of 5.4 eV on Yb.", "The strongest bonds set the cubic forces' share, which says little of a loosely held atom.", "The carriers' medians are weighted by the heat that each mode carries, and that of the free path needn't be the product of the other two. These medians follow whichever modes still carry the heat, so more scattering can raise them.", "Branches are counted from the lowest at each wavevector.", "The phonons' mesh has 1,089 wavevectors, and a listed mode's share of the heat is that of all its equivalent wavevectors together. The modes nearest Γ also stand for the longer waves that the mesh misses, so their shares, and those of the lowest frequencies, depend on the mesh.", "Tunnelling between branches is in the conductivity, and is left out of the shares of the heat and of the medians.", "The heat capacity and the diffusivity too are the vibrations' alone.", "Wavevectors q are in the reciprocal axes of the conventional cell.", "The values leave out spin–orbit coupling.", "The remaining notes are on the crystal's structure and ground state.", "The measured crystal that matches it was made under high pressure, and may be only metastable at normal pressure.", "A real form can lie above another if it is made at high pressure or temperature. DFT can also misrank two forms, as r²SCAN puts rutile above anatase, and hcp Co above bcc.", "r²SCAN binds trivalent Yb too weakly, by about 0.6 eV for each Yb atom beyond its usual error, and divalent YbCl₂ by 0.4, in our tests against measurement. It also puts Yb's filled 4f levels too high, which narrows the gap of a compound of divalent Yb or closes it.", "Beside the open 4f shell of trivalent Ce, Eu or Yb, the gap in r²SCAN usually opens at the 4f levels, and was 4 to 8 times too narrow in our tests on five oxides.", "r²SCAN can choose the wrong magnetic order, or give one to a crystal that really has none."], "caution": "Some of these results are doubtful; see the notes after them.", "values": {"conductivity_W_per_m_K": 2.9, "conductivity_by_axis_W_per_m_K": {"a": 2.8, "b": 2.8, "c": 3.1}, "isotopically_pure_conductivity_W_per_m_K": 2.9, "conductivity_in_100_nm_grains_W_per_m_K": 2.4, "frequency_below_which_heat_is_carried_in_100_nm_grains_cm-1": {"50%": 75, "90%": 215}, "percent_of_heat_by_the_lowest_three_branches_in_100_nm_grains": 64, "lattice_thermal_diffusivity_mm2_per_s": 0.92, "isochoric_heat_capacity_MJ_per_m3_K": 3.11, "heat_carriers": {"median_free_path_nm": 11, "median_speed_km_per_s": 2.6, "median_lifetime_ps": 3.3, "percent_of_heat_capacity_that_carries_half_the_heat": 1.0}, "frequency_below_which_heat_is_carried_cm-1": {"50%": 61, "90%": 173}, "percent_of_heat_by_frequency_cm-1": {"0 to 50": 38, "50 to 100": 34, "100 to 150": 15, "150 to 200": 4, "200 to 250": 3, "250 to 300": 0, "300 to 350": 1, "over 350": 4}, "percent_of_heat_by_branch": {"1": 22, "2": 23, "3": 26, "4": 6, "5": 7, "6": 3, "7 to 30": 14}, "modes_that_carry_the_most_heat": [{"branch": 3, "at": "q = (0, 0, 1/3)", "equivalent_wavevectors": 2, "frequency_cm-1": 34, "speed_km_per_s": 4.9, "lifetime_ps": 51, "percent_of_heat": 6.3}, {"branch": 3, "at": "q = (1/11, 0, 0)", "equivalent_wavevectors": 6, "frequency_cm-1": 44, "speed_km_per_s": 6.2, "lifetime_ps": 10, "percent_of_heat": 5.5}, {"branch": 2, "at": "q = (1/11, 0, 0)", "equivalent_wavevectors": 6, "frequency_cm-1": 22, "speed_km_per_s": 3.1, "lifetime_ps": 23, "percent_of_heat": 3.2}, {"branch": 1, "at": "q = (0, 1/11, 1/3)", "equivalent_wavevectors": 6, "frequency_cm-1": 27, "speed_km_per_s": 3.0, "lifetime_ps": 26, "percent_of_heat": 2.8}, {"branch": 2, "at": "q = (1/11, 0, 1/3)", "equivalent_wavevectors": 6, "frequency_cm-1": 26, "speed_km_per_s": 2.5, "lifetime_ps": 29, "percent_of_heat": 2.2}, {"branch": 3, "at": "q = (0, 1/11, 1/3)", "equivalent_wavevectors": 6, "frequency_cm-1": 53, "speed_km_per_s": 5.1, "lifetime_ps": 6.9, "percent_of_heat": 2.2}, {"branch": 3, "at": "q = (1/11, 0, 1/3)", "equivalent_wavevectors": 6, "frequency_cm-1": 60, "speed_km_per_s": 5.7, "lifetime_ps": 5.2, "percent_of_heat": 2.1}, {"branch": 1, "at": "q = (1/11, 0, 0)", "equivalent_wavevectors": 6, "frequency_cm-1": 19, "speed_km_per_s": 3.1, "lifetime_ps": 14, "percent_of_heat": 2.0}], "heat_capacity_weighted_anharmonic_linewidth_percent_of_frequency": 4.2, "cubic_forces_at_classical_thermal_displacements_percent_of_harmonic": 20, "four_phonon_percent_of_heat_carrying_phonons_scattering": 11, "tunnelling_percent_of_conductivity": 13}, "structure": {"cell": {"a": 4.923, "c": 16.308}, "sites": [["Yb", "6b", 0, 0, 0], ["B", "6a", 0, 0, 0.25], ["O", "18e", 0.2798, 0, 0.25]], "relaxed_in": "r²SCAN", "starting_structure": "a calculated one from the Materials Project"}, "ground_state": {"method": "r²SCAN", "program": "dft", "energy_above_hull_meV_per_atom": 35, "magnetic_order": "antiferromagnetic", "kind_of_order_is_decided_in_this_method": false}, "notes_on_the_results": {"notes": ["The forces are those of the antiferromagnetic state that was calculated, at 0 K. Its spins then have less symmetry than the crystal, so the fit averages the force constants over their domains, and misses the harmonic forces by 1.8%. Heat that the spins carry is left out, and so is their scattering of phonons. That scattering would lower the lattice's part, above all where the spins are disordered. In our test at 300 K, MnF₂, MnO and MnTe, and NiO and Fe₂O₃ with a U, came out at 0.7 to 1.4 times their measured conductivities, but Cr₂O₃ at 3.4 times.", "The conductivity would be 11% higher without four-phonon scattering, and 1% higher in the relaxation-time approximation.", "Our own correction for the longest sound waves, which phono3py's mesh samples poorly, gives 11% of the conductivity.", "The grains' walls are taken to scatter every phonon. The conductivity in grains includes 0.37 W/(m K) of tunnelling, which was calculated again with the walls' scattering added to the modes' widths.", "Tunnelling isn't calculated again for the mean values without four-phonon scattering and with one isotope of each element, but is held at 0.38 W/(m K).", "By the fitted force constants, the lowest optical mode at Γ is 102 cm⁻¹, moving the atoms mostly perpendicular to c, with 70% of its kinetic energy on Yb and 29% on O; and the lowest mode of the waves that double the cell, at q = (0, 1/2, 1), is 44 cm⁻¹, moving the atoms mostly perpendicular to c, with 89% of its kinetic energy on Yb and 10% on O. A mode can be low because its atoms are heavy, so these shares needn't show which atom is held most loosely.", "At 600 K its phonons are strongly damped. Heat then also shifts their frequencies, which is left out, and can change the value by a third or more.", "The fitted force constants give no imaginary phonon.", "Its harmonic spectrum, by frozen waves, isn't settled, since shifts of the atoms by about 0.003 Å changed the energy or the moments by more than harmonic forces allow. So its stability isn't known, and the same may have spoilt the numbers here.", "The remaining notes are on the crystal's structure and ground state.", "The crystal lies 35 meV per atom above another structure of this formula, one built by analogy with a form of ErBO₃, in space group C2/c.", "The magnetic order is undecided, since the lowest states are too close to rank with confidence.", "The gap depends on the order: in r²SCAN and on the same k-points, another state, with a net moment of 1.0 μB per formula unit, has a gap that is 0.16 eV narrower.", "In its magnetic order, a distortion strains the crystal by up to 1.0% and shifts atoms by up to 0.02 Å, which is averaged out in the structure that is given."]}, "run_times": {"this_property": ["Drawing of randomly displaced supercells: 3 s on 4 vCPUs (Intel Xeon).", "r²SCAN single point, 54 runs (spin-polarised): from 34 s (60 atoms, 12 k-points) to 4.1 min (100 atoms, 9 k-points) on 16 vCPUs (Intel Xeon), summing to 1.9 h.", "PBEsol+U single point, 4 runs (20 atoms, spin-polarised): from 14 s (24 k-points, light settings) to 2.4 min (36 k-points) on 4 vCPUs (Intel Xeon), summing to 3.3 min.", "PBEsol+U single point (20 atoms, 160 k-points, spin-polarised): 17 s on 16 vCPUs (AMD EPYC).", "PBEsol+U search for the lowest filling of the orbitals, 2 runs (20 atoms, 12 k-points, spin-polarised, light settings): 12 s to 2.1 min each on 4 vCPUs (Intel Xeon).", "PBEsol+U relaxation (20 atoms, 36 k-points, spin-polarised, 5 steps): 67 s on 16 vCPUs (Intel Xeon).", "PBEsol+U single point with band energies, 2 runs (20 atoms, 160 k-points, spin-polarised): 47 s (bands at 98 k-points) and 53 s (bands at 31 k-points) on 16 vCPUs (Intel Xeon).", "PBEsol+U DFPT permittivity and Born charges with their ground state (20 atoms, 72 k-points, 288-point k-mesh for the field's response in a reduced basis, spin-polarised): 6.2 min on 16 vCPUs (Intel Xeon).", "phono3py and FourPhonon, phonon Boltzmann transport with three-phonon scattering and randomly sampled four-phonon processes, after a fit of force constants to given forces (10 atoms, 1,089 three-phonon q-points): 4.5 min on 16 vCPUs (AMD EPYC).", "Together these used 34 vCPU-hours."]}}